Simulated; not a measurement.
{"formula": "Mo2N", "space_group": "Pmmn", "property": "phonon-limited electrical resistivity", "method": {"name": "Harmonic phonons and their coupling to the electrons by linear response in r²SCAN, without spin–orbit coupling, and then the Boltzmann equation, whose result our own script scales to the converged plasma energy", "program": "dft", "known_error": "In our tests it gave 0.35 to 1.6 times the measured resistivities of 37 compounds, and typically 0.85 times."}, "notes": ["The mesh of phonons stands for a supercell 12 Å wide. The electrons' smearing of 0.4 eV, with which the phonons were calculated, can hide a weak charge-density wave. For the sums over the Fermi surface, the phonons and their coupling were interpolated onto a much denser mesh.", "The resistivity that is given without an axis is the inverse of the conductivity's mean over directions, the mean free path is a mean too, and the plasma energy a root mean square.", "The mean free path isn't scaled to the converged plasma energy, and its convergence with the mesh for the Fermi surface wasn't checked. With an eighth of the points on the mesh for the Fermi surface, the resistivity comes out within 1%, and the wire's differs by under 1%. The full mesh's density of states is within 3% of the converged one. The phonons' own mesh wasn't refined. At q = (0, 0, 0.5), q = (0, 0.5, 0.5), q = (0.5, 0, 0.5) and q = (0.5, 0.5, 0.5) in the reciprocal axes of the cell that is given, where a distortion would double the primitive cell, the phonons are merely interpolated, so an instability there could be missed.", "In our tests on 20 superconductors, λ in r²SCAN was typically 1.5 times the value inferred from experiment."], "structure": {"origin_choice": 2, "cell": {"a": 2.882, "b": 4.187, "c": 5.944}, "sites": [["Mo", "2a", 0.25, 0.25, 0.1166], ["Mo", "2a", 0.25, 0.25, 0.6646], ["N", "2b", 0.25, 0.75, 0.6208]], "relaxed_in": "r²SCAN", "starting_structure": "a calculated one from the Open Quantum Materials Database"}, "values": {"resistivity_300K_microohm_cm": 26, "resistivity_by_axis_300K_microohm_cm": {"a": 14, "b": 36, "c": 53}, "resistivity_rise_300K_percent_per_K": 0.41, "resistivity_77K_microohm_cm": 2.5, "resistivity_of_8nm_wire_along_best_of_three_axes_300K_microohm_cm": 18, "current_weighted_mean_free_path_300K_nm": 5.5, "drude_lifetime_300K_fs": 10, "electronic_thermal_conductivity_by_wiedemann_franz_300K_W_per_m_K": 28, "plasma_energy_eV": 4.3, "plasma_energy_by_axis_eV": {"a": 6.0, "b": 3.5, "c": 3.0}, "root_mean_square_fermi_speed_1e6_m_per_s": 0.51, "states_of_both_spins_at_fermi_level_per_eV_per_atom": 0.33, "electron_phonon_coupling_lambda": 0.44, "transport_electron_phonon_coupling": 0.47, "phonon_energy_below_which_half_of_the_transport_coupling_lies_meV": 25, "phonon_energy_below_which_half_of_the_resistivity_at_77K_lies_meV": 22}, "ground_state": {"method": "r²SCAN", "program": "dft", "energy_above_hull_meV_per_atom": 2, "magnetic_order": "none"}, "notes_on_the_results": {"notes": ["In μΩ cm, the resistivity is 1207 times the transport coupling, λ_tr, over the square of the plasma energy in eV, times 0.88 for how fully 300 K excites the phonons, and times 0.99 for the rest: the current favours the states that scatter least, and the bands change within kT of the Fermi level. The rise with temperature and the value at 77 K are by Ziman's formula, which at 77 K lay 10 to 80% above the full Boltzmann equation in our tests.", "The wire is a square one along a, the best of three directions at right angles, whose walls scatter every electron diffusely. Wires in other directions may differ: in our two tests on cubic metals, they gave up to 7% more in NiAl, and about twice as much in ReO₃."]}, "run_times": {"this_property": ["r²SCAN single point, 2 runs (6 atoms): 5 s (120 k-points) and 11 s (1,152 k-points) on 4 vCPUs (AMD EPYC).", "r²SCAN relaxation (6 atoms, 540 k-points, 4 steps): 12 s on 4 vCPUs (AMD EPYC).", "r²SCAN DFPT electron–phonon coupling with its ground state, Boltzmann resistivity and Eliashberg equations (6 atoms, 432 k-points, 16-point q-mesh, 8,192-point fine k- and q-mesh): 18 min on 60 vCPUs (Intel Xeon).", "Together these used 18 vCPU-hours."]}}